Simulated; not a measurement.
{"formula": "Mg3Zr", "space_group": "P4/mmm", "property": "magnetic ground state among collinear orders", "method": {"name": "r²SCAN", "program": "dft", "known_error": "On metals with no moment on V to Ni or in an f shell in our tests, it told rightly whether a magnet has a net moment or is an antiferromagnet in 4 of 7, gave moments to 7 of 18 that have no magnetic order, and made weak magnets' moments several times too large. Its competing phases and elements may have used any of our builds. Put on one zero, their energies agreed within 0.13 meV per atom in nine of ten, but about one magnetic run in fifty ended in another state."}, "notes": ["The moments are spins alone, and a site's is that within a sphere whose radius is about 0.4 of its atom's shortest bond."], "caution": "Some of these results are doubtful; see the notes after them.", "values": {"magnetic_order": "antiferromagnetic", "kind_of_order_is_decided_in_this_method": false, "net_moment_μB_per_formula_unit": 0.0, "site_moments_μB": {"Zr": [0.34, -0.34]}, "list_of_orders": [{"order": "parallel spins", "energy_meV_per_magnetic_atom": 0}, {"order": "the ground state's order (spins opposed in half of the Zr–Zr pairs at 3.20 Å and half at 4.52 Å)", "energy_meV_per_magnetic_atom": 3.4}, {"order": "spins opposed in half of the Zr–Zr pairs at 3.20 Å and all at 4.52 Å", "energy_meV_per_magnetic_atom": 5.7}, {"order": "no moments", "energy_meV_per_magnetic_atom": 13.6}]}, "structure": {"cell": {"a": 3.186, "c": 8.76}, "sites": [["Mg", "1a", 0, 0, 0], ["Mg", "2h", 0.5, 0.5, 0.2469], ["Zr", "1b", 0, 0, 0.5]], "relaxed_in": "r²SCAN", "starting_structure": "a calculated one from the Alexandria database"}, "ground_state": {"method": "r²SCAN", "program": "dft", "energy_above_hull_meV_per_atom": 13}, "notes_on_the_results": {"notes": ["By their coarse meshes of k-points, the list's energies can be several meV off.", "The magnetic order is undecided, since the lowest states are too close to rank with confidence. One of them has a net moment of 0.6 μB per formula unit, and the values are for another. Spins are opposed in half of the Zr–Zr pairs at 3.19 Å and in half at 4.51 Å. The spins form (110) layers 2.3 Å apart, two up and two down. DFT often gives a metal weak moments that the real one lacks, so this one's may not be real.", "This is the lowest state found from nine collinear starts. The list's distances and energies, per Zr, are from rougher runs with fewer k-points, on the structure relaxed from parallel spins. With the two compared states relaxed and with the full k-points, this state lies 0.6 meV per Zr below parallel spins.", "In its magnetic order, a distortion shifts atoms by up to 0.02 Å, which is averaged out in the structure that is given."]}}